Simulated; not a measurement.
{"formula": "YMg2", "space_group": "P6_3/mmc", "property": "Raman spectrum", "method": {"name": "harmonic modes at Γ, from force constants by perturbation theory in r²SCAN", "program": "The DFT code, with our own scripts for the modes and their symmetries", "known_error": "In our tests on 8 metals, half of 23 measured Raman lines were met within 2.1%, but three were 13 to 15% off."}, "notes": ["The lines' areas aren't calculated.", "The k-points can move a metal's low modes far: in our tests a denser mesh raised one by half in one metal, and made a large imaginary one real in another."], "caution": "Some of these results are doubtful; see the notes after them.", "values": {"lines_allowed_by_symmetry": 7, "strongest_line_cm-1": null, "strongest_line_percent_of_area": null, "strongest_line_efficiency_1e-9_per_cm_per_sr": null, "total_efficiency_1e-9_per_cm_per_sr": null, "lines": [{"frequency_cm-1": 90, "symmetry": "E2g", "kinetic_energy_and_motion": "Y 79%, Mg 21%"}, {"frequency_cm-1": 101, "symmetry": "E1g", "kinetic_energy_and_motion": "Y 100%"}, {"frequency_cm-1": 103, "symmetry": "A1g", "kinetic_energy_and_motion": "Y 100%"}, {"frequency_cm-1": 144, "symmetry": "E2g", "kinetic_energy_and_motion": "Mg 80%, Y 20%"}, {"frequency_cm-1": 181, "symmetry": "E1g", "kinetic_energy_and_motion": "Mg 100%"}, {"frequency_cm-1": 242, "symmetry": "E2g", "kinetic_energy_and_motion": "Mg 99%"}, {"frequency_cm-1": 315, "symmetry": "A1g", "kinetic_energy_and_motion": "Mg 100%"}], "optical_modes_by_where_symmetry_allows_them": {"Raman": "2A1g + 2E1g + 3E2g", "infrared": "2A2u + 3E1u", "neither Raman nor infrared": "A2g + 2B1g + B1u + 3B2u + 3E2u"}}, "structure": {"cell": {"a": 6.051, "c": 9.866}, "sites": [["Y", "4f", "1/3", "2/3", 0.0652], ["Mg", "2a", 0, 0, 0], ["Mg", "6h", 0.8291, 0.6582, 0.25]], "relaxed_in": "r²SCAN", "starting_structure": "a measured one from the Crystallography Open Database"}, "ground_state": {"method": "r²SCAN", "program": "dft", "energy_above_hull_meV_per_atom": 0, "magnetic_order": "none"}, "notes_on_the_results": {"notes": ["In r²SCAN the crystal has no gap, so any laser would be in resonance.", "A separate calculation of its harmonic spectrum, by frozen waves, found no imaginary mode at its own wavevectors."]}, "run_times": {"this_property": ["r²SCAN DFPT Γ-point phonons with their ground state (12 atoms, 320 k-points): 8.4 min on 16 vCPUs (AMD EPYC)."]}}